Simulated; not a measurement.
{"formula": "Gd2ICl5", "space_group": "Pm", "property": "electric field gradients and quadrupole couplings", "method": {"name": "r²SCAN+rVV10", "program": "dft", "known_error": "In our tests on 74 crystals, none a known magnet or with a U, 83 quadrupole couplings lay typically 10% from the measured ones, but small ones can be far off, and in four salts with nearly degenerate d orbitals Fe's Mössbauer splittings were mostly 1.6 to 3 times too large."}, "notes": ["The gradients are for atoms at rest. Vzz is the tensor's principal value of largest size. A coupling is the size of eQVzz/h, for the isotope's tabulated quadrupole moment Q (Stone, IAEA, INDC(NDS)-0833, 2021). A site's number counts its element's sites in the structure's order.", "Spin–orbit coupling is left out, which can move the gradients at and beside Gd and I. In our tests it moved some heavy elements' by next to nothing, and Bi's in Bi₂Se₃ by over half.", "The gradient at Gd1 and Gd2 is less sure than the known error says: in our tests on three metals, Gd's was 0.4 to 1.6 times the measured one.", "The gradients are those of the magnetic state, whose order, uneven filling of the orbitals or slight distortion can give a site a gradient or an asymmetry that the structure's symmetry forbids. Where it makes a site's atoms differ, the largest is given. An NQR line leaves out the hyperfine field of that order, which would split it.", "The remaining notes are on the crystal's structure and ground state.", "The gap of a halide in r²SCAN+rVV10 is typically 25 to 35% too narrow, by our tests.", "With spin–orbit coupling a gap in r²SCAN+rVV10 is usually too narrow, so it needn't be nearer the real one than the gap without.", "r²SCAN+rVV10 can choose the wrong magnetic order, or give one to a crystal that really has none."], "caution": "The crystal's structure or ground state is in some doubt; see the notes after the results.", "values": {"sites": {"Gd1": {"Vzz_1e21_V_per_m2": -11.8, "asymmetry": 0.48, "isotope": "155Gd", "quadrupole_coupling_size_MHz": 363, "highest_NQR_line_MHz": 188}, "Gd2": {"Vzz_1e21_V_per_m2": 8.07, "asymmetry": 0.62, "isotope": "155Gd", "quadrupole_coupling_size_MHz": 248, "highest_NQR_line_MHz": 132}, "I": {"Vzz_1e21_V_per_m2": -15.4, "asymmetry": 0.76, "isotope": "127I", "quadrupole_coupling_size_MHz": 257, "highest_NQR_line_MHz": 70.6}, "Cl1": {"Vzz_1e21_V_per_m2": -4.26, "asymmetry": 0.1, "Vzz_axis": "at 77° to its shortest bond (to Gd)", "isotope": "35Cl", "quadrupole_coupling_size_MHz": 8.43, "highest_NQR_line_MHz": 4.22}, "Cl2": {"Vzz_1e21_V_per_m2": -4.87, "asymmetry": 0.59, "Vzz_axis": "at 75° to its shortest bond (to Gd)", "isotope": "35Cl", "quadrupole_coupling_size_MHz": 9.61, "highest_NQR_line_MHz": 5.08}, "Cl3": {"Vzz_1e21_V_per_m2": -5.74, "asymmetry": 0.36, "Vzz_axis": "at 72° to its shortest bond (to Gd)", "isotope": "35Cl", "quadrupole_coupling_size_MHz": 11.3, "highest_NQR_line_MHz": 5.79}, "Cl4": {"Vzz_1e21_V_per_m2": -5.19, "asymmetry": 0.38, "Vzz_axis": "at 71° to its shortest bond (to Gd)", "isotope": "35Cl", "quadrupole_coupling_size_MHz": 10.2, "highest_NQR_line_MHz": 5.24}, "Cl5": {"Vzz_1e21_V_per_m2": -6.41, "asymmetry": 0.37, "Vzz_axis": "at 86° to its shortest bond (to Gd)", "isotope": "35Cl", "quadrupole_coupling_size_MHz": 12.7, "highest_NQR_line_MHz": 6.47}}}, "structure": {"cell": {"a": 7.42, "b": 4.001, "c": 7.808, "beta": 112.18}, "sites": [["Gd", "1a", 0, 0, 0], ["Gd", "1b", 0.389, 0.5, 0.7042], ["I", "1a", 0.4316, 0, 0.4142], ["Cl", "1a", 0.1116, 0, 0.652], ["Cl", "1a", 0.5914, 0, 0.949], ["Cl", "1b", 0.2686, 0.5, 0.0112], ["Cl", "1b", 0.7978, 0.5, 0.7491], ["Cl", "1b", 0.9589, 0.5, 0.2231]], "relaxed_in": "r²SCAN+rVV10", "starting_structure": "a calculated one, made by putting other elements into a structure from the Materials Project or the Crystallography Open Database and relaxing it with the learned potential PET-OMat"}, "ground_state": {"method": "r²SCAN+rVV10", "program": "dft", "energy_above_hull_meV_per_atom": 23, "magnetic_order": "ferromagnetic", "kind_of_order_is_decided_in_this_method": false}, "notes_on_the_results": {"notes": ["By Löwdin's projections, Cl3's p orbital along the axis of Vzz holds 1.87 electrons, and the two across it 1.78 each on average; Cl4's p orbital along the axis of Vzz holds 1.86 electrons, and the two across it 1.78 each on average; Cl5's p orbital along the axis of Vzz holds 1.89 electrons, and the two across it 1.78 each on average. These counts move charge from anions to cations, so they compare only between sites with like neighbours, and to about 0.03 electron. In our tests an imbalance of under 0.2 electron followed the gradient poorly.", "The remaining notes are on the crystal's structure and ground state.", "The crystal's relaxation moved far from the starting structure.", "The crystal's strongest bonds, judged by their lengths, formed layers before its relaxation, and now form a three-dimensional network.", "The magnetic order is undecided, since the lowest states are too close to rank with confidence."]}, "run_times": {"this_property": ["r²SCAN+rVV10 single point with electric field gradients (8 atoms, 288 k-points, spin-polarised): 2.1 min on 16 vCPUs (Intel Xeon).", "r²SCAN+rVV10 single point (8 atoms, 288 k-points, spin-polarised): 2.4 min on 16 vCPUs (Intel Xeon).", "Together these used 73 vCPU-minutes."]}}